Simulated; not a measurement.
{"formula": "Co13Zn3", "space_group": "Amm2", "property": "relaxed structure and formation energy", "method": {"name": "r²SCAN", "program": "dft", "known_error": "On magnetic metals in our tests, it missed measured formation enthalpies by 0.08 eV per atom and volumes by 2% on average. Its competing phases and elements may have used any of our builds. Put on one zero, their energies agreed within 0.13 meV per atom in nine of ten, but about one magnetic run in fifty ended in another state."}, "notes": ["A learned potential took the relaxation's first steps, and DFT finished it. No distortion of lower symmetry was looked for, except any that an order of spins or orbitals brings, so the crystal may be unstable against one.", "The hull is built from a list of measured and predicted phases of these elements, in the same method. Most of those were relaxed by a learned potential and then loosely by DFT, which in a few left the potential's cell as it was.", "In our tests the cohesive energies of 22 transition metals missed by 0.4 eV per atom on average, and a compound carries its elements' errors in proportion.", "The states at the Fermi level are averaged over about 0.1 eV.", "A label such as Co1 counts that element's sites, in the structure's order.", "The formation energy is relative to ferromagnetic fcc Co (lower in r²SCAN than its usual form) and hcp Zn.", "Our list of phases has no other structure of this formula, so none was compared.", "r²SCAN puts the magnetic metals Cr, Fe and Co too low in energy beside many of their compounds, so one that has been made can seem unstable, most of all where that element is among its competing phases. In our tests, the formation energies of CoSb, Co₂P, Zr₂Co, HfCo₂, FeGe, FeSi and Cr₃Si lay about 0.1 to 0.2 eV per atom above measured ones, but those of Pt's alloys with Cr or Fe (CrPt₃, FePt, FePt₃ and Fe₃Pt) lay about as far below.", "r²SCAN can give a metal moments that are too large, or that the real one lacks, and can choose the wrong order."], "caution": "Some of these results are doubtful; see the notes after them.", "values": {"formation_energy_eV_per_atom": 0.009, "energy_above_hull_meV_per_atom": 31, "cohesive_energy_eV_per_atom": 4.11, "band_gap_eV": 0.0, "states_at_fermi_level_per_eV_per_atom": 0.71, "unenhanced_sommerfeld_coefficient_mJ_per_K2_per_mol_of_atoms": 1.68, "density_g_per_cm3": 8.77, "volume_Å3_per_atom": 11.39, "magnetic_order": "ferromagnetic", "kind_of_order_is_decided_in_this_method": true, "net_moment_μB_per_formula_unit": 24.41, "dimensions_of_bonding": 3, "is_polar": true, "nearest_neighbours_Å": {"Co–Co": 2.37, "Co–Zn": 2.47}, "neighbours": {"Co1": "8 Co (2 at 2.41, 4 at 2.47 and 2 at 2.73 Å) and 4 Zn (2 at 2.52 and 2 at 2.84 Å)", "Co2": "10 Co (6 at 2.37 to 2.41 and 4 at 2.73 to 2.84 Å) and 2 Zn at 2.49 Å", "Co3": "12 Co (6 at 2.39 to 2.44 and 6 at 2.74 to 2.92 Å) and 2 Zn at 2.50 Å", "Co4": "13 Co (7 at 2.37 to 2.41 and 6 at 2.79 to 2.87 Å) and 1 Zn at 2.47 Å", "Co5": "10 Co at 2.39 to 2.84 Å and 2 Zn at 2.50 Å", "Co6": "10 Co at 2.40 to 2.92 Å and 4 Zn (2 at 2.53, 1 at 2.76 and 1 at 2.90 Å)", "Co7": "11 Co (7 at 2.41 to 2.48 and 4 at 2.79 to 2.89 Å) and 3 Zn (1 at 2.50, 1 at 2.78 and 1 at 2.88 Å)", "Zn1": "12 Co at 2.47 to 2.90 Å and 2 Zn at 2.49 Å", "Zn2": "11 Co at 2.49 to 2.88 Å and 3 Zn (1 at 2.49, 1 at 2.80 and 1 at 2.88 Å)"}, "lowest_mixture_of_other_formulas": [{"formula": "Co", "share_of_atoms": 0.688}, {"formula": "Co2Zn3", "space_group": "P4_132", "share_of_atoms": 0.312, "formation_energy_eV_per_atom": -0.069, "structure_is_from": "our own calculations"}], "energy_above_that_mixture_meV_per_atom": 31}, "structure": {"cell": {"a": 5.68, "b": 8.008, "c": 8.011}, "sites": [["Co", "2a", 0, 0, 0.0183], ["Co", "2a", 0, 0, 0.5], ["Co", "2b", 0.5, 0, 0.5016], ["Co", "4c", 0.2482, 0, 0.2623], ["Co", "4d", 0, 0.2415, 0.2595], ["Co", "4e", 0.5, 0.2403, 0.258], ["Co", "8f", 0.2455, 0.2452, 0.5102], ["Zn", "2b", 0.5, 0, 1.0106], ["Zn", "4c", 0.2461, 0, 0.7565]], "relaxed_in": "r²SCAN", "before_relaxation": {"source": "a calculated one from the Alexandria database", "space_group": "Amm2", "cell": {"a": 5.058, "b": 8.202, "c": 8.74}, "sites": [["Co", "2a", 0, 0, 0], ["Co", "2a", 0, 0, 0.485], ["Co", "2b", 0.5, 0, 0.488], ["Co", "4c", 0.244, 0, 0.247], ["Co", "4d", 0, 0.2447, 0.3262], ["Co", "4e", 0.5, 0.2386, 0.3255], ["Co", "8f", 0.2452, 0.2488, 0.5737], ["Zn", "2b", 0.5, 0, 1], ["Zn", "4c", 0.249, 0, 0.7415]]}}, "notes_on_the_results": {"notes": ["The crystal's relaxation moved far from the starting structure."]}, "run_times": {"relaxation_and_ground_state": ["The learned potential PET-OMat, first guess at the structure, which DFT may not use (16 atoms): 15 s on 4 vCPUs (AMD EPYC).", "r²SCAN single point, 2 runs (16 atoms): 25 s (48 k-points, spin-polarised) and 57 s (250 k-points, light settings) on 4 vCPUs (Intel Xeon).", "r²SCAN single point, 58 runs (spin-polarised): from 17 s (16 atoms, 250 k-points, light settings) to 93 s (16 atoms, 432 k-points) on 16 vCPUs, summing to 49 min.", "r²SCAN relaxation, 5 runs (spin-polarised): from 40 s (16 atoms, 200 k-points, 2 steps) to 2.9 min (16 atoms, 240 k-points, 13 steps) on 16 vCPUs (Intel Xeon), summing to 8.2 min.", "r²SCAN single point with band energies (16 atoms, 432 k-points, bands at 185 k-points, spin-polarised): 2.2 min on 16 vCPUs (Intel Xeon).", "Together these used 16 vCPU-hours."]}}